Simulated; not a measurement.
{"molecule": "SnCl2(NEtMe)", "what": "The cross section and rate for the ionisation of dichloro(ethylmethylamido)tin by electrons, with its polarisability, in the gas", "formula": "C3H8Cl2NSn", "ligands": {"NEtMe": "ethylmethylamido"}, "about": "Each species is calculated as one molecule in vacuum, in its lowest form found. Molecules are chosen to fill series, and some have never been made.", "series": ["The ions of MCl2(NEtMe), in the gas", "The ions of SnCl2X, in the gas", "The ions of SnClₙ(NEtMe), in the gas", "The ions of SnCl₃₋ₙ(NEtMe)ₙ, in the gas"], "method": {"structure": "The lowest form found of the neutral, a doublet, from starts that the learned potential OrbMol-v2 proposed. It was relaxed in ωB97X-D3(BJ), in PySCF.", "cross_section": "The binary-encounter-Bethe (BEB) model of Kim and Rudd (Phys. Rev. A 50, 3954), a formula with no fitted constant, on the binding and kinetic energies of Hartree–Fock orbitals from PySCF 2.15.1. Those are in def2-TZVP. The level with the largest share (92%) of the orbital that ωB97X-D3(BJ)'s ion lacks is moved to ωB97M-V's vertical ionisation energy, as is any that lies above that, and the others keep Hartree–Fock's energies, which are often too deep. The rates depend strongly on those levels, so they're rougher than the peak. It's the total over all the ions that a collision gives, but leaves out excitation followed by autoionisation. Orbitals of like energies are listed together. Atoms beyond Ne have that basis uncontracted, and SBKJC core potentials, after Huo and Kim (Chem. Phys. Lett. 319, 576). Ionisation from those cores is left out.", "on_G₀W₀'s_levels": "The same sum, on ωB97X-D3(BJ)'s orbitals in that basis, with their binding energies from PySCF's G₀W₀ (density-fitted, by analytic continuation), and with no level moved. Each estimates a band of the photoelectron spectrum, without spin–orbit coupling, though beyond about 20 eV a real band often breaks up into satellites. Levels that DFT puts deeper than 40 eV only keep DFT's energies, and are marked so. A level's make-up is Löwdin's, in the free atoms' orbitals. Each spin has levels of its own, which only roughly stand for the ion's multiplets.", "dipole_and_polarisability": "ωB97M-V without its VV10 term, in PySCF, with all electrons in x2c-TZVPPall and diffuse functions. The polarisability is the electronic part alone, from the dipole in small static fields."}, "checks_against_measurements": ["On 13 measured peak cross sections of main-group molecules (etchants, CO2 and halides of Si, Ga, Ge and Sn), BEB on Hartree–Fock's levels is off by a mean of 1.54 Å² (20.6%), and it misses the limits that were set beforehand (20% in values, 50% in their differences, and 85% of those with the right sign). Its mean signed error is -9.8%, and its largest is 3.71 Å². Its differences between related molecules are 38% off, and 10 of the 11 that are clearly not zero have the right sign. On those 13, BEB on G₀W₀'s levels is off by 22.7%, and misses the limits too. On 7 more (alcohols, oxides of nitrogen and C2H2), which are too few to judge, the two are off by 12.5% and 20.6%, or 16.1% and 19.5% with a rough value for SiMe4.", "The rates, and the cross sections away from the peak, aren't checked.", "On 240 measured photoelectron bands up to 20 eV, of 50 small closed-shell molecules with no metal (matched in order), G₀W₀ is off by a mean of 0.24 eV (1.6%) and at most 1.0 eV, which passes the limit of 3% that was set beforehand. On 58 measured first bands of closed shells, many with heavy atoms, G₀W₀ is off by a mean of 0.15 eV (1.3%) and at most 0.5 eV, which passes the limit of 3% that was set beforehand. Radicals' aren't checked.", "On 16 measured polarisabilities (of hydrides, halides, three metallocenes and OsO4), ωB97M-V is off by a mean of 0.31 Å³ (3.6%), which passes the limit of 6% that was set beforehand, as do its trends. It had no case like this one, so this counts as unchecked."], "vertical_ionisation_energy_eV": {"ωB97M-V": 8.83, "PBE0-D3(BJ)": 8.68, "r²SCAN-D4": 8.59, "B2GP-PLYP-D3(BJ)": 8.85, "CCSD(T)": 8.91}, "Hartree–Fock_orbitals_[binding_eV,kinetic_eV,electrons]": [[9.0, 17.2, 2, "moved to the ionisation energy"], [11.3, 23.7, 2], [11.6, 24.3, 4], [12.1, 21.1, 2], [12.7, 21.6, 1], [12.7, 24.6, 1], [13.0, 31.4, 1], [13.1, 38.1, 1], [13.5, 32.6, 1], [14.4, 30.3, 2], [14.7, 30.6, 1], [15.1, 30.1, 2], [15.9, 27.3, 3], [16.5, 24.5, 2], [16.9, 25.9, 1], [18.2, 33.6, 2], [19.1, 25.9, 1], [19.3, 31.1, 2], [22.3, 37.1, 1], [23.0, 36.5, 1], [25.3, 38.2, 1], [25.8, 38.5, 1], [28.1, 15.4, 3], [28.3, 26.7, 1], [28.4, 23.2, 1], [28.6, 35.4, 1], [33.2, 45.0, 1], [35.5, 50.8, 1], [306.8, 435.9, 6], [425.8, 602.0, 2]], "BEB_cross_section_Å²": {"10 eV": 0.297, "12 eV": 0.955, "15 eV": 3.28, "20 eV": 7.79, "30 eV": 14.1, "50 eV": 19.1, "70 eV": 19.9, "100 eV": 19.1, "200 eV": 14.8, "500 eV": 8.53, "1000 eV": 5.12}, "its_peak": {"eV": 70, "Å²": 19.9}, "BEB_rate_coefficient_for_Maxwellian_electrons_m³_per_s": {"kT = 2 eV": {"value": 6e-16, "with_the_methods'_highest_and_lowest_ionisation_energies": [5.8e-16, 6.6e-16]}, "kT = 3 eV": {"value": 4.6e-15, "with_the_methods'_highest_and_lowest_ionisation_energies": [4.5e-15, 4.8e-15]}, "kT = 5 eV": {"value": 2.9e-14, "with_the_methods'_highest_and_lowest_ionisation_energies": [2.8e-14, 2.9e-14]}, "kT = 10 eV": {"value": 1.4e-13, "with_the_methods'_highest_and_lowest_ionisation_energies": [1.4e-13, 1.5e-13]}}, "on_G₀W₀'s_levels": {"G₀W₀_levels_[binding_eV,kinetic_eV,electrons,make-up]": [[8.9, 19.5, 2, "38% Cl 3p, 32% Sn 5s"], [10.5, 24.4, 2, "98% Cl 3p"], [10.5, 31.1, 1, "73% Cl 3p"], [10.8, 24.6, 3, "91% Cl 3p"], [11.1, 26.7, 1, "75% Cl 3p"], [11.2, 20.4, 1, "86% Cl 3p"], [11.4, 30.9, 1, "45% Cl 3p, 25% N 2p"], [11.9, 22.5, 2, "78% Cl 3p"], [12.1, 31.6, 1, "31% Cl 3p, 25% N 2p"], [12.4, 33.2, 1, "27% N 2p, 23% Cl 3p"], [13.5, 31.0, 2, "47% C 2p, 36% H 1s"], [14.0, 30.7, 2, "57% C 2p, 34% H 1s"], [14.2, 32.0, 1, "62% C 2p, 22% H 1s"], [14.7, 31.7, 1, "60% C 2p, 23% H 1s"], [15.0, 28.3, 2, "53% C 2p, 30% H 1s"], [15.2, 21.4, 1, "28% Sn 5s, 27% C 2p"], [15.3, 21.5, 1, "28% C 2p, 27% Sn 5s"], [16.0, 27.2, 1, "56% C 2p, 27% H 1s"], [16.7, 33.0, 2, "50% C 2p, 23% N 2p"], [17.2, 32.6, 1, "47% C 2p, 29% N 2p"], [17.5, 26.1, 2, "41% C 2p, 23% N 2p"], [20.3, 37.4, 2, "30% H 1s, 25% C 2p"], [22.7, 39.5, 2, "38% C 2s, 30% H 1s"], [23.6, 15.1, 4, "85% Cl 3s"], [24.9, 36.8, 2, "50% C 2s, 24% H 1s"], [28.9, 46.8, 1, "41% N 2s, 29% C 2s"], [29.8, 49.8, 1, "47% N 2s, 24% C 2s"], [280.9, 435.5, 6, "99% C 1s", "DFT's"], [394.4, 601.4, 2, "100% N 1s", "DFT's"]], "BEB_cross_section_Å²": {"10 eV": 0.25, "12 eV": 1.38, "15 eV": 4.33, "20 eV": 9.59, "30 eV": 16.7, "50 eV": 21.9, "70 eV": 22.6, "100 eV": 21.5, "200 eV": 16.5, "500 eV": 9.41, "1000 eV": 5.63}, "its_peak": {"eV": 66, "Å²": 22.6}, "BEB_rate_coefficient_for_Maxwellian_electrons_m³_per_s": {"kT = 2 eV": 7.6e-16, "kT = 3 eV": 5.8e-15, "kT = 5 eV": 3.5e-14, "kT = 10 eV": 1.7e-13}, "agreement": "Its first level, at 8.91 eV, is 1% above ωB97M-V's vertical ionisation energy. Its peak is 14% above that on Hartree–Fock's levels, and its rate at kT = 3 eV is 26% above theirs."}, "in_ωB97M-V": {"dipole_moment_D": 5.99, "mean_polarisability_Å³": 17.8}, "atoms_in_ωB97X-D3(BJ)_Å": "Sn 0.000 0.000 0.000; Cl 1.137 0.425 2.080; Cl -1.501 1.870 0.051; C -2.472 0.177 3.119; C -2.698 -0.701 1.878; N -1.435 -1.175 1.368; C -0.949 -2.407 1.923; H -1.839 1.038 2.866; H -3.445 0.541 3.480; H -1.987 -0.390 3.928; H -3.172 -0.092 1.093; H -3.349 -1.559 2.124; H -1.638 -3.232 1.662; H 0.059 -2.635 1.548; H -0.913 -2.340 3.025", "run_times": ["ωB97X-D3(BJ) relaxations of a neutral species, with its vibrations, and its single points in four functionals and with spin–orbit coupling, and its ions at that structure, its Hartree–Fock orbitals and its dipole in small fields, in PySCF (15 atoms): 831 s on 8 vCPUs (AMD EPYC).", "ωB97X-D3(BJ) single points of a neutral and its cation, with the neutral's Hartree–Fock orbitals and G0W0 levels, in PySCF (15 atoms): 274 s on 8 vCPUs (Intel Xeon)."]}